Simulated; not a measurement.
{"formula": "CrNi14Cu", "space_group": "P4/mmm", "property": "relaxed structure and formation energy", "method": {"name": "r²SCAN", "program": "dft", "known_error": "On magnetic metals in our tests, it missed measured formation enthalpies by 0.08 eV per atom and volumes by 2% on average. Its competing phases and elements may have used any of our builds. Put on one zero, their energies agreed within 0.13 meV per atom in nine of ten, but about one magnetic run in fifty ended in another state."}, "notes": ["A learned potential took the relaxation's first steps, and DFT finished it. No distortion of lower symmetry was looked for, except any that an order of spins or orbitals brings, so the crystal may be unstable against one.", "The hull is built from a list of measured and predicted phases of these elements, in the same method. Most of those were relaxed by a learned potential and then loosely by DFT, which in a few left the potential's cell as it was.", "In our tests the cohesive energies of 22 transition metals missed by 0.4 eV per atom on average, and a compound carries its elements' errors in proportion.", "The states at the Fermi level are averaged over about 0.1 eV.", "A label such as Ni1 counts that element's sites, in the structure's order.", "The formation energy is relative to antiferromagnetic bcc Cr, ferromagnetic fcc Ni and fcc Cu.", "Our list of phases has no other structure of this formula, so none was compared.", "r²SCAN puts the magnetic metals Cr, Fe and Co too low in energy beside many of their compounds, so one that has been made can seem unstable, most of all where that element is among its competing phases. In our tests, the formation energies of CoSb, Co₂P, Zr₂Co, HfCo₂, FeGe, FeSi and Cr₃Si lay about 0.1 to 0.2 eV per atom above measured ones, but those of Pt's alloys with Cr or Fe (CrPt₃, FePt, FePt₃ and Fe₃Pt) lay about as far below.", "r²SCAN can give a metal moments that are too large, or that the real one lacks, and can choose the wrong order."], "caution": "Some of these results are doubtful; see the notes after them.", "values": {"formation_energy_eV_per_atom": 0.034, "energy_above_hull_meV_per_atom": 34, "cohesive_energy_eV_per_atom": 4.5, "band_gap_eV": 0.0, "states_at_fermi_level_per_eV_per_atom": 1.12, "unenhanced_sommerfeld_coefficient_mJ_per_K2_per_mol_of_atoms": 2.63, "density_g_per_cm3": 9.08, "volume_Å3_per_atom": 10.71, "magnetic_order": "ferrimagnetic", "kind_of_order_is_decided_in_this_method": false, "net_moment_μB_per_formula_unit": 5.72, "dimensions_of_bonding": 3, "is_polar": false, "nearest_neighbours_Å": {"Ni–Ni": 2.45, "Cr–Ni": 2.47, "Ni–Cu": 2.47}, "neighbours": {"Cr": "12 Ni (4 at 2.47 and 8 at 2.50 Å) [cuboctahedron]", "Ni1, Ni2 and Ni3": "12 Ni at 2.45 to 2.47 Å [cuboctahedron]", "Ni4": "2 Cr at 2.47 Å, 2 Cu at 2.47 Å and 8 Ni at 2.49 Å [cuboctahedron]", "Ni5": "10 Ni at 2.45 to 2.49 Å, 1 Cu at 2.49 Å and 1 Cr at 2.50 Å [cuboctahedron]", "Cu": "12 Ni (4 at 2.47 and 8 at 2.49 Å) [cuboctahedron]"}, "shortest_distances_of_other_pairs_Å": {"Cr–Cu": 3.5}, "lowest_mixture_of_other_formulas": [{"formula": "Ni", "share_of_atoms": 0.875}, {"formula": "Cr", "share_of_atoms": 0.062}, {"formula": "Cu", "share_of_atoms": 0.062}], "energy_above_that_mixture_meV_per_atom": 34}, "structure": {"cell": {"a": 4.945, "c": 7.007}, "sites": [["Cr", "1a", 0, 0, 0], ["Ni", "1b", 0, 0, 0.5], ["Ni", "1d", 0.5, 0.5, 0.5], ["Ni", "2e", 0, 0.5, 0.5], ["Ni", "2f", 0, 0.5, 0], ["Ni", "8r", 0.2501, 0.2501, 0.254], ["Cu", "1c", 0.5, 0.5, 0]], "relaxed_in": "r²SCAN", "before_relaxation": {"source": "a calculated one from the Alexandria database", "space_group": "P4/mmm", "cell": {"a": 5.001, "c": 7.024}, "sites": [["Cr", "1a", 0, 0, 0], ["Ni", "1b", 0, 0, 0.5], ["Ni", "1d", 0.5, 0.5, 0.5], ["Ni", "2e", 0, 0.5, 0.5], ["Ni", "2f", 0, 0.5, 0], ["Ni", "8r", 0.2484, 0.2484, 0.2511], ["Cu", "1c", 0.5, 0.5, 0]]}}, "notes_on_the_results": {"notes": ["The magnetic order is undecided, since the lowest states are too close to rank with confidence."]}, "run_times": {"relaxation_and_ground_state": ["The learned potential PET-OMat, first guess at the structure, which DFT may not use (16 atoms): 13 s on 4 vCPUs (AMD EPYC).", "r²SCAN single point, 9 runs (16 atoms): from 17 s (245 k-points, light settings) to 33 s (256 k-points, spin-polarised, light settings) on 4 vCPUs (AMD EPYC), summing to 4.2 min.", "r²SCAN single point, 6 runs (spin-polarised): from 32 s (16 atoms, 1,200 k-points) to 2.0 min (64 atoms, 64 k-points, light settings) on 16 vCPUs (AMD EPYC), summing to 6.4 min.", "r²SCAN relaxation, 3 runs (16 atoms, 216 k-points, spin-polarised): from 18 s to 23 s (both of those: 5 steps) on 16 vCPUs (AMD EPYC), summing to 63 s.", "r²SCAN single point, 6 runs (32 atoms, spin-polarised, light settings): from 59 s (96 k-points) to 12 min (128 k-points) on 16 vCPUs, summing to 27 min.", "r²SCAN single point with band energies (16 atoms, 1,200 k-points, bands at 144 k-points, spin-polarised): 59 s on 16 vCPUs (AMD EPYC).", "Together these used 9.9 vCPU-hours."]}}